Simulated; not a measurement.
{"material": "amorphous Ti₀.₆La₀.₄O₁.₁N₀.₄₇ on GaN", "family": "amorphous insulators on GaN and silicon carbide", "design": {"channel": "GaN", "host": "Ti", "guest": "La", "share": 0.4, "nitrogen": 0.3}, "what": "one periodic stack of amorphous Ti₀.₆La₀.₄O₁.₁N₀.₄₇ and GaN(0001), with two interfaces", "formula": "Ga120La17Ti26H18N143O52", "method": "Quenched from the melt with the learned potential PET-MAD, and partly relaxed in r²SCAN with the channel's inner planes held. The barriers use this stack's line-up, HSE06 edges for the channel, and dielectric-dependent PBE0 edges for the vibrating glass. The channel is two mirrored halves, whose backs are capped with hydrogen and face each other across a gap.", "check_against_measurements": {"summary": "Barriers for holes were compared with 18 photoemission values from three groups, mostly of simple oxides on GaN. A change of insulator within one group's values was 0.63 eV off, against 1.03 eV for predicting no change, but among the metal oxides alone it was hardly better than predicting no change. Barriers for electrons failed the same check (1.6 eV off, no better than no change), and oxynitrides, the interface's own dipole and the other properties are unchecked.", "properties": {"barrier for holes": {"bar": "missed, with an error in a change of 0.63 eV, where 0.5 was allowed and predicting no change gives 1.03", "least_change_taken_as_resolved": "0.65 eV"}}, "failed": {"barrier for electrons": "an error in a change of 1.63 eV, against a bar of 0.50 and 1.60 for predicting no change"}}, "known_limit": "Against 12 measured cases on GaN and SiC, ten of this method's conduction edges were within about 0.8 eV, as often high as low. MgO's was about 3 eV too low, and that of an oxide of Al and Ti 1.5 eV too high. So a change in the barrier for electrons between insulators was no better than predicting none.", "caveats": ["By our own rule, a cell is partly crystallised if its cations' strongest Bragg peak is over half a perfect crystal's. Glassy ones have 0.15 to 0.4 of it, and some lie between.", "The hybrid's gaps of these glasses can miss those of real films by about 2 eV either way. Silica's is 9.9 eV against a measured 8.9 (Afanas'ev and Stesmans, 2000), and MgO's barriers on GaN are 2.3 eV for holes and 0.1 for electrons, against a measured 1.2 and 2.8 (Supardan and colleagues, 2019)."], "against_photoemission": "This very pair wasn't compared. In the check's TiO₂ on GaN, the insulator's conduction edge over the channel's valence edge is 0.53 eV above one group's measured value, and the barrier for holes is 0.34 eV above one group's measured value. Nitrogen moves the valence edge, and this design may miss by another amount.", "quench_ps": 13.8, "partly_crystallised": false, "strongest_bragg_peak_of_the_cations": 0.155, "barriers_ev": {"electrons": 0.873, "holes": -0.303}, "r2scan_gap_at_one_k_point_ev": 1.903, "largest_force_left_ev_angstrom": 0.094, "structure_from_learned_potential": {"lattice_angstrom": [[9.567, 5.524, 0.0], [-9.567, 5.524, 0.0], [0.0, 0.0, 46.756]], "sites_fractional": [["Ga", 0.0068, 0.503, 0.5992], ["Ga", 0.1685, 0.8355, 0.5985], ["Ga", 0.9976, 0.9996, 0.5968], ["Ga", 0.169, 0.3337, 0.605], ["Ga", 0.3334, 0.6683, 0.6009], ["Ga", 0.3341, 0.1661, 0.6023], ["Ga", 0.5007, 0.5022, 0.6027], ["Ga", 0.6653, 0.8365, 0.6], ["Ga", 0.4991, 0.9986, 0.5987], ["Ga", 0.6654, 0.3301, 0.5893], ["Ga", 0.8381, 0.674, 0.6014], ["Ga", 0.8349, 0.1715, 0.5987], ["N", 0.1696, 0.6686, 0.5854], ["N", 0.3351, 0.0029, 0.5861], ["N", 0.168, 0.169, 0.5871], ["N", 0.3332, 0.499, 0.5884], ["N", 0.499, 0.8327, 0.5855], ["N", 0.4986, 0.3338, 0.5864], ["N", 0.6681, 0.6677, 0.5872], ["N", 0.8316, 0.0034, 0.5855], ["N", 0.6655, 0.1638, 0.584], ["N", 0.8347, 0.5018, 0.5872], ["N", 0.0003, 0.8335, 0.5851], ["N", 0.0055, 0.3358, 0.587], ["Ga", 0.1683, 0.6674, 0.5442], ["Ga", 0.3335, 0.0009, 0.5445], ["Ga", 0.1674, 0.1682, 0.5452], ["Ga", 0.3325, 0.4994, 0.5459], ["Ga", 0.4995, 0.8324, 0.5443], ["Ga", 0.4961, 0.3333, 0.5438], ["Ga", 0.6665, 0.6665, 0.5452], ["Ga", 0.8326, 0.9999, 0.544], ["Ga", 0.6664, 0.1634, 0.5424], ["Ga", 0.8366, 0.5035, 0.5437], ["Ga", 0.0002, 0.8333, 0.5438], ["Ga", 0.0022, 0.3337, 0.545], ["N", 0.0, 0.5, 0.5308], ["N", 0.1667, 0.8333, 0.5308], ["N", 0.0, 0.0, 0.5308], ["N", 0.1667, 0.3333, 0.5308], ["N", 0.3333, 0.6667, 0.5308], ["N", 0.3333, 0.1667, 0.5308], ["N", 0.5, 0.5, 0.5308], ["N", 0.6667, 0.8333, 0.5308], ["N", 0.5, 0.0, 0.5308], ["N", 0.6667, 0.3333, 0.5308], ["N", 0.8333, 0.6667, 0.5308], ["N", 0.8333, 0.1667, 0.5308], ["Ga", 0.0, 0.5, 0.489], ["Ga", 0.1667, 0.8333, 0.489], ["Ga", 0.0, 0.0, 0.489], ["Ga", 0.1667, 0.3333, 0.489], ["Ga", 0.3333, 0.6667, 0.489], ["Ga", 0.3333, 0.1667, 0.489], ["Ga", 0.5, 0.5, 0.489], ["Ga", 0.6667, 0.8333, 0.489], ["Ga", 0.5, 0.0, 0.489], ["Ga", 0.6667, 0.3333, 0.489], ["Ga", 0.8333, 0.6667, 0.489], ["Ga", 0.8333, 0.1667, 0.489], ["N", 0.1667, 0.6667, 0.4753], ["N", 0.3333, 1.0, 0.4753], ["N", 0.1667, 0.1667, 0.4753], ["N", 0.3333, 0.5, 0.4753], ["N", 0.5, 0.8333, 0.4753], ["N", 0.5, 0.3333, 0.4753], ["N", 0.6667, 0.6667, 0.4753], ["N", 0.8333, 1.0, 0.4753], ["N", 0.6667, 0.1667, 0.4753], ["N", 0.8333, 0.5, 0.4753], ["N", 0.0, 0.8333, 0.4753], ["N", 1.0, 0.3333, 0.4753], ["Ga", 0.1667, 0.6667, 0.4334], ["Ga", 0.3333, 1.0, 0.4334], ["Ga", 0.1667, 0.1667, 0.4334], ["Ga", 0.3333, 0.5, 0.4334], ["Ga", 0.5, 0.8333, 0.4334], ["Ga", 0.5, 0.3333, 0.4334], ["Ga", 0.6667, 0.6667, 0.4334], ["Ga", 0.8333, 1.0, 0.4334], ["Ga", 0.6667, 0.1667, 0.4334], ["Ga", 0.8333, 0.5, 0.4334], ["Ga", 0.0, 0.8333, 0.4334], ["Ga", 1.0, 0.3333, 0.4334], ["N", 0.0, 0.5, 0.4198], ["N", 0.1667, 0.8333, 0.4198], ["N", 0.0, 0.0, 0.4198], ["N", 0.1667, 0.3333, 0.4198], ["N", 0.3333, 0.6667, 0.4198], ["N", 0.3333, 0.1667, 0.4198], ["N", 0.5, 0.5, 0.4198], ["N", 0.6667, 0.8333, 0.4198], ["N", 0.5, 0.0, 0.4198], ["N", 0.6667, 0.3333, 0.4198], ["N", 0.8333, 0.6667, 0.4198], ["N", 0.8333, 0.1667, 0.4198], ["Ga", 0.0, 0.5, 0.3779], ["Ga", 0.1667, 0.8333, 0.3779], ["Ga", 0.0, 0.0, 0.3779], ["Ga", 0.1667, 0.3333, 0.3779], ["Ga", 0.3333, 0.6667, 0.3779], ["Ga", 0.3333, 0.1667, 0.3779], ["Ga", 0.5, 0.5, 0.3779], ["Ga", 0.6667, 0.8333, 0.3779], ["Ga", 0.5, 0.0, 0.3779], ["Ga", 0.6667, 0.3333, 0.3779], ["Ga", 0.8333, 0.6667, 0.3779], ["Ga", 0.8333, 0.1667, 0.3779], ["N", 0.1667, 0.6667, 0.3642], ["N", 0.3333, 1.0, 0.3642], ["N", 0.1667, 0.1667, 0.3642], ["N", 0.3333, 0.5, 0.3642], ["N", 0.5, 0.8333, 0.3642], ["N", 0.5, 0.3333, 0.3642], ["N", 0.6667, 0.6667, 0.3642], ["N", 0.8333, 1.0, 0.3642], ["N", 0.6667, 0.1667, 0.3642], ["N", 0.8333, 0.5, 0.3642], ["N", 0.0, 0.8333, 0.3642], ["N", 1.0, 0.3333, 0.3642], ["H", 0.3333, 1.0, 0.3424], ["H", 0.1667, 0.1667, 0.3424], ["H", 0.3333, 0.5, 0.3424], ["H", 0.5, 0.8333, 0.3424], ["H", 0.6667, 0.6667, 0.3424], ["H", 0.6667, 0.1667, 0.3424], ["H", 0.8333, 0.5, 0.3424], ["H", 0.0, 0.8333, 0.3424], ["H", 1.0, 0.3333, 0.3424], ["Ga", 0.9972, 0.4963, 0.0011], ["Ga", 0.1602, 0.8302, 0.001], ["Ga", 0.0, 0.0017, 0.9972], ["Ga", 0.1624, 0.3292, 0.0009], ["Ga", 0.3272, 0.662, 0.0008], ["Ga", 0.3327, 0.1677, 0.002], ["Ga", 0.5007, 0.5002, 0.0012], ["Ga", 0.6638, 0.8336, 0.0001], ["Ga", 0.4929, 0.9951, 0.0033], ["Ga", 0.6627, 0.3331, 0.0008], ["Ga", 0.8323, 0.6677, 0.0007], ["Ga", 0.8291, 0.1661, 0.9979], ["N", 0.1632, 0.6651, 0.0145], ["N", 0.3268, 0.998, 0.0145], ["N", 0.1635, 0.1641, 0.0137], ["N", 0.3306, 0.4974, 0.0141], ["N", 0.495, 0.829, 0.0145], ["N", 0.4986, 0.3338, 0.0151], ["N", 0.6671, 0.6686, 0.0141], ["N", 0.8327, 0.9998, 0.012], ["N", 0.6612, 0.1646, 0.014], ["N", 0.8308, 0.4991, 0.0142], ["N", 0.9974, 0.8361, 0.0132], ["N", 0.995, 0.3284, 0.0142], ["Ga", 0.1664, 0.6664, 0.056], ["Ga", 0.3323, 0.9998, 0.0562], ["Ga", 0.1656, 0.1659, 0.0555], ["Ga", 0.3329, 0.4995, 0.0558], ["Ga", 0.4997, 0.8323, 0.0561], ["Ga", 0.5003, 0.3336, 0.0563], ["Ga", 0.6671, 0.6672, 0.0557], ["Ga", 0.834, 0.0005, 0.0545], ["Ga", 0.6671, 0.1671, 0.0557], ["Ga", 0.8331, 0.4999, 0.0558], ["Ga", 0.9996, 0.8344, 0.0553], ["Ga", 0.999, 0.3322, 0.0556], ["N", 0.0, 0.5, 0.0692], ["N", 0.1667, 0.8333, 0.0692], ["N", 0.0, 0.0, 0.0692], ["N", 0.1667, 0.3333, 0.0692], ["N", 0.3333, 0.6667, 0.0692], ["N", 0.3333, 0.1667, 0.0692], ["N", 0.5, 0.5, 0.0692], ["N", 0.6667, 0.8333, 0.0692], ["N", 0.5, 0.0, 0.0692], ["N", 0.6667, 0.3333, 0.0692], ["N", 0.8333, 0.6667, 0.0692], ["N", 0.8333, 0.1667, 0.0692], ["Ga", 0.0, 0.5, 0.1111], ["Ga", 0.1667, 0.8333, 0.1111], ["Ga", 0.0, 0.0, 0.1111], ["Ga", 0.1667, 0.3333, 0.1111], ["Ga", 0.3333, 0.6667, 0.1111], ["Ga", 0.3333, 0.1667, 0.1111], ["Ga", 0.5, 0.5, 0.1111], ["Ga", 0.6667, 0.8333, 0.1111], ["Ga", 0.5, 0.0, 0.1111], ["Ga", 0.6667, 0.3333, 0.1111], ["Ga", 0.8333, 0.6667, 0.1111], ["Ga", 0.8333, 0.1667, 0.1111], ["N", 0.1667, 0.6667, 0.1248], ["N", 0.3333, 1.0, 0.1248], ["N", 0.1667, 0.1667, 0.1248], ["N", 0.3333, 0.5, 0.1248], ["N", 0.5, 0.8333, 0.1248], ["N", 0.5, 0.3333, 0.1248], ["N", 0.6667, 0.6667, 0.1248], ["N", 0.8333, 1.0, 0.1248], ["N", 0.6667, 0.1667, 0.1248], ["N", 0.8333, 0.5, 0.1248], ["N", 0.0, 0.8333, 0.1248], ["N", 1.0, 0.3333, 0.1248], ["Ga", 0.1667, 0.6667, 0.1666], ["Ga", 0.3333, 1.0, 0.1666], ["Ga", 0.1667, 0.1667, 0.1666], ["Ga", 0.3333, 0.5, 0.1666], ["Ga", 0.5, 0.8333, 0.1666], ["Ga", 0.5, 0.3333, 0.1666], ["Ga", 0.6667, 0.6667, 0.1666], ["Ga", 0.8333, 1.0, 0.1666], ["Ga", 0.6667, 0.1667, 0.1666], ["Ga", 0.8333, 0.5, 0.1666], ["Ga", 0.0, 0.8333, 0.1666], ["Ga", 1.0, 0.3333, 0.1666], ["N", 0.0, 0.5, 0.1803], ["N", 0.1667, 0.8333, 0.1803], ["N", 0.0, 0.0, 0.1803], ["N", 0.1667, 0.3333, 0.1803], ["N", 0.3333, 0.6667, 0.1803], ["N", 0.3333, 0.1667, 0.1803], ["N", 0.5, 0.5, 0.1803], ["N", 0.6667, 0.8333, 0.1803], ["N", 0.5, 0.0, 0.1803], ["N", 0.6667, 0.3333, 0.1803], ["N", 0.8333, 0.6667, 0.1803], ["N", 0.8333, 0.1667, 0.1803], ["Ga", 0.0, 0.5, 0.2222], ["Ga", 0.1667, 0.8333, 0.2222], ["Ga", 0.0, 0.0, 0.2222], ["Ga", 0.1667, 0.3333, 0.2222], ["Ga", 0.3333, 0.6667, 0.2222], ["Ga", 0.3333, 0.1667, 0.2222], ["Ga", 0.5, 0.5, 0.2222], ["Ga", 0.6667, 0.8333, 0.2222], ["Ga", 0.5, 0.0, 0.2222], ["Ga", 0.6667, 0.3333, 0.2222], ["Ga", 0.8333, 0.6667, 0.2222], ["Ga", 0.8333, 0.1667, 0.2222], ["N", 0.1667, 0.6667, 0.2359], ["N", 0.3333, 1.0, 0.2359], ["N", 0.1667, 0.1667, 0.2359], ["N", 0.3333, 0.5, 0.2359], ["N", 0.5, 0.8333, 0.2359], ["N", 0.5, 0.3333, 0.2359], ["N", 0.6667, 0.6667, 0.2359], ["N", 0.8333, 1.0, 0.2359], ["N", 0.6667, 0.1667, 0.2359], ["N", 0.8333, 0.5, 0.2359], ["N", 0.0, 0.8333, 0.2359], ["N", 1.0, 0.3333, 0.2359], ["H", 0.3333, 1.0, 0.2577], ["H", 0.1667, 0.1667, 0.2577], ["H", 0.3333, 0.5, 0.2577], ["H", 0.5, 0.8333, 0.2577], ["H", 0.6667, 0.6667, 0.2577], ["H", 0.6667, 0.1667, 0.2577], ["H", 0.8333, 0.5, 0.2577], ["H", 0.0, 0.8333, 0.2577], ["H", 1.0, 0.3333, 0.2577], ["O", 0.9805, 0.9877, 0.637], ["N", 0.8454, 0.1744, 0.8681], ["Ti", 0.8223, 0.8366, 0.6562], ["O", 0.6162, 0.0969, 0.9112], ["Ti", 0.4896, 0.6559, 0.946], ["O", 0.5136, 0.4815, 0.6413], ["O", 0.1208, 0.4477, 0.9069], ["La", 0.3324, 0.9931, 0.6733], ["O", 0.0218, 0.524, 0.6386], ["O", 0.6527, 0.8401, 0.7389], ["Ti", 0.4861, 0.3485, 0.9424], ["N", 0.1451, 0.0723, 0.6905], ["O", 0.7992, 0.8504, 0.9073], ["O", 0.2523, 0.7472, 0.7941], ["Ti", 0.1365, 0.1513, 0.7242], ["O", 0.0546, 0.867, 0.8082], ["O", 0.5374, 0.6826, 0.7993], ["Ti", 0.4833, 0.0438, 0.8168], ["N", 0.3158, 0.6521, 0.9582], ["La", 0.7726, 0.8274, 0.7811], ["La", 0.3659, 0.4556, 0.7736], ["O", 0.3266, 0.2767, 0.7329], ["N", 0.8601, 0.5462, 0.9092], ["Ti", 0.631, 0.1493, 0.9477], ["Ti", 0.6418, 0.666, 0.718], ["O", 0.5969, 0.773, 0.852], ["La", 0.7009, 0.3396, 0.726], ["O", 0.4679, 0.9843, 0.9628], ["O", 0.2243, 0.1403, 0.8517], ["Ti", 0.6751, 0.0892, 0.6627], ["O", 0.9959, 0.5845, 0.8158], ["O", 0.8563, 0.6638, 0.9612], ["O", 0.5686, 0.3269, 0.7661], ["N", 0.9818, 0.8347, 0.8614], ["Ti", 0.0542, 0.984, 0.8378], ["N", 0.7877, 0.1518, 0.9587], ["O", 0.1648, 0.8239, 0.961], ["La", 0.6888, 0.4422, 0.6563], ["O", 0.5533, 0.3192, 0.9043], ["N", 0.7457, 0.1248, 0.7375], ["Ti", 0.0783, 0.5869, 0.7796], ["O", 0.8904, 0.428, 0.7641], ["O", 0.186, 0.0004, 0.7493], ["N", 0.3966, 0.0188, 0.7808], ["Ti", 0.1779, 0.1581, 0.9341], ["O", 0.5051, 0.6617, 0.6856], ["La", 0.4083, 0.0677, 0.886], ["N", 0.3215, 0.1585, 0.6426], ["O", 0.4667, 0.563, 0.7335], ["Ti", 0.0227, 0.6725, 0.6586], ["O", 0.1309, 0.7758, 0.6894], ["Ti", 0.6429, 0.7345, 0.8869], ["Ti", 0.3836, 0.1681, 0.758], ["La", 0.9945, 0.8194, 0.9194], ["O", 0.0257, 0.0175, 0.957], ["O", 0.0791, 0.1769, 0.9052], ["O", 0.1492, 0.3239, 0.961], ["Ti", 0.1404, 0.472, 0.9444], ["O", 0.4648, 0.1213, 0.7249], ["N", 0.7994, 0.8237, 0.6949], ["La", 0.9561, 0.2519, 0.7647], ["O", 0.2978, 0.837, 0.9089], ["N", 0.5136, 0.5106, 0.9605], ["O", 0.2122, 0.0351, 0.9147], ["Ti", 0.7046, 0.4653, 0.8854], ["N", 0.5237, 0.2128, 0.8323], ["O", 0.6553, 0.2251, 0.6788], ["N", 0.6707, 0.8507, 0.6405], ["N", 0.6559, 0.3358, 0.9591], ["La", 0.3685, 0.7188, 0.8314], ["O", 0.5136, 0.0032, 0.638], ["La", 0.8423, 0.0804, 0.9147], ["O", 0.632, 0.0095, 0.8138], ["Ti", 0.1479, 0.1345, 0.6531], ["O", 0.1069, 0.3012, 0.7153], ["O", 0.6281, 0.8124, 0.961], ["O", 0.3775, 0.9265, 0.846], ["Ti", 0.3689, 0.2449, 0.8241], ["O", 0.7661, 0.6749, 0.7458], ["La", 0.2711, 0.3796, 0.8783], ["O", 0.8941, 0.5159, 0.6859], ["La", 0.5115, 0.9503, 0.742], ["O", 0.5246, 0.9263, 0.6881], ["La", 0.9909, 0.3426, 0.6732], ["N", 0.9964, 0.4896, 0.9604], ["O", 0.8282, 0.0958, 0.6828], ["La", 0.7348, 0.3919, 0.8032], ["N", 0.1581, 0.3111, 0.6463], ["Ti", 0.5024, 0.7838, 0.6615], ["O", 0.3474, 0.6836, 0.6403], ["O", 0.6147, 0.4863, 0.6989], ["La", 0.9799, 0.4234, 0.8638], ["La", 0.9941, 0.8132, 0.721], ["O", 0.165, 0.826, 0.6374], ["O", 0.3366, 0.3319, 0.92], ["Ti", 0.8008, 0.9974, 0.7184], ["Ti", 0.3146, 0.8255, 0.9452], ["O", 0.16, 0.4751, 0.7746], ["O", 0.3471, 0.1969, 0.9625], ["N", 0.7603, 0.6406, 0.8134], ["N", 0.4293, 0.4357, 0.8302], ["Ti", 0.1892, 0.8802, 0.7791], ["N", 0.6411, 0.582, 0.873], ["O", 0.8062, 0.4811, 0.8523], ["N", 0.2924, 0.2176, 0.7893], ["O", 0.2074, 0.5128, 0.8505], ["N", 0.078, 0.7245, 0.7573], ["Ti", 0.5917, 0.6085, 0.8318], ["Ti", 0.9211, 0.6883, 0.8334], ["Ti", 0.8111, 0.1089, 0.8327], ["O", 0.8102, 0.2098, 0.6361], ["O", 0.8827, 0.2767, 0.8141], ["O", 0.9154, 0.0181, 0.8228], ["Ti", 0.8391, 0.4983, 0.9474], ["La", 0.3761, 0.4243, 0.6858], ["N", 0.8599, 0.6857, 0.643], ["O", 0.4763, 0.656, 0.9072], ["N", 0.9496, 0.0331, 0.7426]]}, "structure_after_r2scan": {"lattice_angstrom": [[9.567, 5.524, 0.0], [-9.567, 5.524, 0.0], [0.0, 0.0, 46.756]], "sites_fractional": [["Ga", 0.008, 0.5035, 0.5995], ["Ga", 0.1699, 0.8356, 0.5987], ["Ga", 0.9997, 0.0008, 0.597], ["Ga", 0.1704, 0.3349, 0.6053], ["Ga", 0.335, 0.6691, 0.6008], ["Ga", 0.3341, 0.1653, 0.6021], ["Ga", 0.5012, 0.5021, 0.603], ["Ga", 0.6667, 0.8364, 0.6], ["Ga", 0.5006, 0.9996, 0.5987], ["Ga", 0.6673, 0.3312, 0.5897], ["Ga", 0.84, 0.6754, 0.6016], ["Ga", 0.8363, 0.1721, 0.5987], ["N", 0.1708, 0.6688, 0.5854], ["N", 0.3362, 0.0025, 0.5858], ["N", 0.1689, 0.1699, 0.5868], ["N", 0.3347, 0.5001, 0.5882], ["N", 0.5007, 0.8336, 0.5855], ["N", 0.4999, 0.3341, 0.5865], ["N", 0.6693, 0.6678, 0.5872], ["N", 0.8332, 0.0039, 0.5856], ["N", 0.667, 0.1648, 0.5839], ["N", 0.8363, 0.5031, 0.5871], ["N", 0.0023, 0.835, 0.5851], ["N", 0.0065, 0.3367, 0.5868], ["Ga", 0.1684, 0.6675, 0.5444], ["Ga", 0.3335, 0.0007, 0.5446], ["Ga", 0.1673, 0.1684, 0.5453], ["Ga", 0.3326, 0.4994, 0.5461], ["Ga", 0.4997, 0.8325, 0.5445], ["Ga", 0.4963, 0.3334, 0.5442], ["Ga", 0.6666, 0.6665, 0.5455], ["Ga", 0.8327, 0.9999, 0.5443], ["Ga", 0.6664, 0.1636, 0.5427], ["Ga", 0.8368, 0.5038, 0.544], ["Ga", 0.0004, 0.8334, 0.5441], ["Ga", 0.0025, 0.3339, 0.5452], ["N", 0.0, 0.5, 0.5308], ["N", 0.1667, 0.8333, 0.5308], ["N", 0.0, 0.0, 0.5308], ["N", 0.1667, 0.3333, 0.5308], ["N", 0.3333, 0.6667, 0.5308], ["N", 0.3333, 0.1667, 0.5308], ["N", 0.5, 0.5, 0.5308], ["N", 0.6667, 0.8333, 0.5308], ["N", 0.5, 0.0, 0.5308], ["N", 0.6667, 0.3333, 0.5308], ["N", 0.8333, 0.6667, 0.5308], ["N", 0.8333, 0.1667, 0.5308], ["Ga", 0.0, 0.5, 0.489], ["Ga", 0.1667, 0.8333, 0.489], ["Ga", 0.0, 0.0, 0.489], ["Ga", 0.1667, 0.3333, 0.489], ["Ga", 0.3333, 0.6667, 0.489], ["Ga", 0.3333, 0.1667, 0.489], ["Ga", 0.5, 0.5, 0.489], ["Ga", 0.6667, 0.8333, 0.489], ["Ga", 0.5, 0.0, 0.489], ["Ga", 0.6667, 0.3333, 0.489], ["Ga", 0.8333, 0.6667, 0.489], ["Ga", 0.8333, 0.1667, 0.489], ["N", 0.1667, 0.6667, 0.4753], ["N", 0.3333, 1.0, 0.4753], ["N", 0.1667, 0.1667, 0.4753], ["N", 0.3333, 0.5, 0.4753], ["N", 0.5, 0.8333, 0.4753], ["N", 0.5, 0.3333, 0.4753], ["N", 0.6667, 0.6667, 0.4753], ["N", 0.8333, 1.0, 0.4753], ["N", 0.6667, 0.1667, 0.4753], ["N", 0.8333, 0.5, 0.4753], ["N", 0.0, 0.8333, 0.4753], ["N", 1.0, 0.3333, 0.4753], ["Ga", 0.1667, 0.6667, 0.4334], ["Ga", 0.3333, 1.0, 0.4334], ["Ga", 0.1667, 0.1667, 0.4334], ["Ga", 0.3333, 0.5, 0.4334], ["Ga", 0.5, 0.8333, 0.4334], ["Ga", 0.5, 0.3333, 0.4334], ["Ga", 0.6667, 0.6667, 0.4334], ["Ga", 0.8333, 1.0, 0.4334], ["Ga", 0.6667, 0.1667, 0.4334], ["Ga", 0.8333, 0.5, 0.4334], ["Ga", 0.0, 0.8333, 0.4334], ["Ga", 1.0, 0.3333, 0.4334], ["N", 0.0, 0.5, 0.4198], ["N", 0.1667, 0.8333, 0.4198], ["N", 0.0, 0.0, 0.4198], ["N", 0.1667, 0.3333, 0.4198], ["N", 0.3333, 0.6667, 0.4198], ["N", 0.3333, 0.1667, 0.4198], ["N", 0.5, 0.5, 0.4198], ["N", 0.6667, 0.8333, 0.4198], ["N", 0.5, 0.0, 0.4198], ["N", 0.6667, 0.3333, 0.4198], ["N", 0.8333, 0.6667, 0.4198], ["N", 0.8333, 0.1667, 0.4198], ["Ga", 0.0, 0.5, 0.3779], ["Ga", 0.1667, 0.8333, 0.3779], ["Ga", 0.0, 0.0, 0.3779], ["Ga", 0.1667, 0.3333, 0.3779], ["Ga", 0.3333, 0.6667, 0.3779], ["Ga", 0.3333, 0.1667, 0.3779], ["Ga", 0.5, 0.5, 0.3779], ["Ga", 0.6667, 0.8333, 0.3779], ["Ga", 0.5, 0.0, 0.3779], ["Ga", 0.6667, 0.3333, 0.3779], ["Ga", 0.8333, 0.6667, 0.3779], ["Ga", 0.8333, 0.1667, 0.3779], ["N", 0.1667, 0.6667, 0.3642], ["N", 0.3333, 1.0, 0.3642], ["N", 0.1667, 0.1667, 0.3642], ["N", 0.3333, 0.5, 0.3642], ["N", 0.5, 0.8333, 0.3642], ["N", 0.5, 0.3333, 0.3642], ["N", 0.6667, 0.6667, 0.3642], ["N", 0.8333, 1.0, 0.3642], ["N", 0.6667, 0.1667, 0.3642], ["N", 0.8333, 0.5, 0.3642], ["N", 0.0, 0.8333, 0.3642], ["N", 1.0, 0.3333, 0.3642], ["H", 0.3333, 1.0, 0.3424], ["H", 0.1667, 0.1667, 0.3424], ["H", 0.3333, 0.5, 0.3424], ["H", 0.5, 0.8333, 0.3424], ["H", 0.6667, 0.6667, 0.3424], ["H", 0.6667, 0.1667, 0.3424], ["H", 0.8333, 0.5, 0.3424], ["H", 0.0, 0.8333, 0.3424], ["H", 1.0, 0.3333, 0.3424], ["Ga", 0.9996, 0.4967, 0.0008], ["Ga", 0.1617, 0.8301, 0.0004], ["Ga", 0.0023, 0.0019, 0.9971], ["Ga", 0.1638, 0.3296, 0.0008], ["Ga", 0.3286, 0.6621, 0.0005], ["Ga", 0.3344, 0.1682, 0.0019], ["Ga", 0.5023, 0.5004, 0.001], ["Ga", 0.6654, 0.8338, 0.0001], ["Ga", 0.494, 0.9951, 0.0034], ["Ga", 0.6642, 0.3333, 0.0005], ["Ga", 0.8338, 0.668, 0.0003], ["Ga", 0.8304, 0.1659, 0.9981], ["N", 0.1651, 0.6658, 0.0144], ["N", 0.3277, 0.998, 0.0144], ["N", 0.1653, 0.1647, 0.0137], ["N", 0.3321, 0.4977, 0.014], ["N", 0.4965, 0.8292, 0.0145], ["N", 0.5002, 0.3342, 0.0151], ["N", 0.6689, 0.669, 0.0141], ["N", 0.8348, 0.9999, 0.0122], ["N", 0.6622, 0.1646, 0.0141], ["N", 0.8327, 0.4997, 0.014], ["N", 0.9992, 0.8359, 0.0131], ["N", 0.9967, 0.3287, 0.0143], ["Ga", 0.1665, 0.6666, 0.0558], ["Ga", 0.3321, 0.9997, 0.056], ["Ga", 0.1657, 0.1661, 0.0554], ["Ga", 0.333, 0.4996, 0.0556], ["Ga", 0.4996, 0.8322, 0.056], ["Ga", 0.5005, 0.3338, 0.0561], ["Ga", 0.6673, 0.6672, 0.0556], ["Ga", 0.8342, 0.0004, 0.0545], ["Ga", 0.667, 0.1671, 0.0556], ["Ga", 0.8333, 0.5, 0.0555], ["Ga", 0.9998, 0.8343, 0.0551], ["Ga", 0.9991, 0.3323, 0.0555], ["N", 0.0, 0.5, 0.0692], ["N", 0.1667, 0.8333, 0.0692], ["N", 0.0, 0.0, 0.0692], ["N", 0.1667, 0.3333, 0.0692], ["N", 0.3333, 0.6667, 0.0692], ["N", 0.3333, 0.1667, 0.0692], ["N", 0.5, 0.5, 0.0692], ["N", 0.6667, 0.8333, 0.0692], ["N", 0.5, 0.0, 0.0692], ["N", 0.6667, 0.3333, 0.0692], ["N", 0.8333, 0.6667, 0.0692], ["N", 0.8333, 0.1667, 0.0692], ["Ga", 0.0, 0.5, 0.1111], ["Ga", 0.1667, 0.8333, 0.1111], ["Ga", 0.0, 0.0, 0.1111], ["Ga", 0.1667, 0.3333, 0.1111], ["Ga", 0.3333, 0.6667, 0.1111], ["Ga", 0.3333, 0.1667, 0.1111], ["Ga", 0.5, 0.5, 0.1111], ["Ga", 0.6667, 0.8333, 0.1111], ["Ga", 0.5, 0.0, 0.1111], ["Ga", 0.6667, 0.3333, 0.1111], ["Ga", 0.8333, 0.6667, 0.1111], ["Ga", 0.8333, 0.1667, 0.1111], ["N", 0.1667, 0.6667, 0.1248], ["N", 0.3333, 1.0, 0.1248], ["N", 0.1667, 0.1667, 0.1248], ["N", 0.3333, 0.5, 0.1248], ["N", 0.5, 0.8333, 0.1248], ["N", 0.5, 0.3333, 0.1248], ["N", 0.6667, 0.6667, 0.1248], ["N", 0.8333, 1.0, 0.1248], ["N", 0.6667, 0.1667, 0.1248], ["N", 0.8333, 0.5, 0.1248], ["N", 0.0, 0.8333, 0.1248], ["N", 1.0, 0.3333, 0.1248], ["Ga", 0.1667, 0.6667, 0.1666], ["Ga", 0.3333, 1.0, 0.1666], ["Ga", 0.1667, 0.1667, 0.1666], ["Ga", 0.3333, 0.5, 0.1666], ["Ga", 0.5, 0.8333, 0.1666], ["Ga", 0.5, 0.3333, 0.1666], ["Ga", 0.6667, 0.6667, 0.1666], ["Ga", 0.8333, 1.0, 0.1666], ["Ga", 0.6667, 0.1667, 0.1666], ["Ga", 0.8333, 0.5, 0.1666], ["Ga", 0.0, 0.8333, 0.1666], ["Ga", 1.0, 0.3333, 0.1666], ["N", 0.0, 0.5, 0.1803], ["N", 0.1667, 0.8333, 0.1803], ["N", 0.0, 0.0, 0.1803], ["N", 0.1667, 0.3333, 0.1803], ["N", 0.3333, 0.6667, 0.1803], ["N", 0.3333, 0.1667, 0.1803], ["N", 0.5, 0.5, 0.1803], ["N", 0.6667, 0.8333, 0.1803], ["N", 0.5, 0.0, 0.1803], ["N", 0.6667, 0.3333, 0.1803], ["N", 0.8333, 0.6667, 0.1803], ["N", 0.8333, 0.1667, 0.1803], ["Ga", 0.0, 0.5, 0.2222], ["Ga", 0.1667, 0.8333, 0.2222], ["Ga", 0.0, 0.0, 0.2222], ["Ga", 0.1667, 0.3333, 0.2222], ["Ga", 0.3333, 0.6667, 0.2222], ["Ga", 0.3333, 0.1667, 0.2222], ["Ga", 0.5, 0.5, 0.2222], ["Ga", 0.6667, 0.8333, 0.2222], ["Ga", 0.5, 0.0, 0.2222], ["Ga", 0.6667, 0.3333, 0.2222], ["Ga", 0.8333, 0.6667, 0.2222], ["Ga", 0.8333, 0.1667, 0.2222], ["N", 0.1667, 0.6667, 0.2359], ["N", 0.3333, 1.0, 0.2359], ["N", 0.1667, 0.1667, 0.2359], ["N", 0.3333, 0.5, 0.2359], ["N", 0.5, 0.8333, 0.2359], ["N", 0.5, 0.3333, 0.2359], ["N", 0.6667, 0.6667, 0.2359], ["N", 0.8333, 1.0, 0.2359], ["N", 0.6667, 0.1667, 0.2359], ["N", 0.8333, 0.5, 0.2359], ["N", 0.0, 0.8333, 0.2359], ["N", 1.0, 0.3333, 0.2359], ["H", 0.3333, 1.0, 0.2577], ["H", 0.1667, 0.1667, 0.2577], ["H", 0.3333, 0.5, 0.2577], ["H", 0.5, 0.8333, 0.2577], ["H", 0.6667, 0.6667, 0.2577], ["H", 0.6667, 0.1667, 0.2577], ["H", 0.8333, 0.5, 0.2577], ["H", 0.0, 0.8333, 0.2577], ["H", 1.0, 0.3333, 0.2577], ["O", 0.9846, 0.9907, 0.6369], ["N", 0.8595, 0.1785, 0.8681], ["Ti", 0.8275, 0.8397, 0.6567], ["O", 0.6237, 0.1002, 0.9112], ["Ti", 0.493, 0.6561, 0.9461], ["O", 0.5132, 0.482, 0.6414], ["O", 0.1175, 0.4377, 0.9069], ["La", 0.334, 0.9922, 0.6736], ["O", 0.021, 0.5233, 0.6385], ["O", 0.6592, 0.8434, 0.7388], ["Ti", 0.4906, 0.3492, 0.9421], ["N", 0.151, 0.072, 0.691], ["O", 0.8066, 0.8589, 0.9072], ["O", 0.2559, 0.7471, 0.7961], ["Ti", 0.1426, 0.1539, 0.7245], ["O", 0.0625, 0.8666, 0.8079], ["O", 0.5412, 0.6802, 0.8003], ["Ti", 0.4988, 0.0432, 0.8163], ["N", 0.3185, 0.6512, 0.9583], ["La", 0.7747, 0.8339, 0.7821], ["La", 0.3764, 0.4567, 0.7752], ["O", 0.3303, 0.2779, 0.7341], ["N", 0.8658, 0.5439, 0.9092], ["Ti", 0.6349, 0.1483, 0.9477], ["Ti", 0.6484, 0.6689, 0.719], ["O", 0.6051, 0.7768, 0.8522], ["La", 0.7098, 0.3421, 0.7262], ["O", 0.4716, 0.9843, 0.9631], ["O", 0.2392, 0.1373, 0.8523], ["Ti", 0.6771, 0.0909, 0.6629], ["O", 0.9998, 0.5831, 0.8153], ["O", 0.8579, 0.6624, 0.9609], ["O", 0.575, 0.3279, 0.7659], ["N", 0.9934, 0.8383, 0.861], ["Ti", 0.0673, 0.987, 0.8372], ["N", 0.7914, 0.1526, 0.959], ["O", 0.1673, 0.8215, 0.9605], ["La", 0.6901, 0.447, 0.6572], ["O", 0.5569, 0.3209, 0.9035], ["N", 0.7537, 0.1294, 0.7371], ["Ti", 0.0884, 0.588, 0.7795], ["O", 0.9001, 0.4317, 0.7635], ["O", 0.1929, 0.002, 0.7504], ["N", 0.4078, 0.0184, 0.7804], ["Ti", 0.1864, 0.1536, 0.9343], ["O", 0.5065, 0.6637, 0.6866], ["La", 0.4141, 0.0667, 0.8854], ["N", 0.3174, 0.1515, 0.6419], ["O", 0.4724, 0.5644, 0.7343], ["Ti", 0.0238, 0.6726, 0.6592], ["O", 0.1335, 0.7793, 0.6894], ["Ti", 0.6491, 0.7407, 0.8873], ["Ti", 0.3925, 0.169, 0.7586], ["La", 0.9944, 0.8197, 0.9193], ["O", 0.0317, 0.0168, 0.9573], ["O", 0.0874, 0.1682, 0.9049], ["O", 0.1527, 0.325, 0.961], ["Ti", 0.1434, 0.4707, 0.9441], ["O", 0.4681, 0.1225, 0.7245], ["N", 0.8055, 0.8244, 0.6951], ["La", 0.964, 0.255, 0.7654], ["O", 0.3096, 0.8369, 0.9087], ["N", 0.5165, 0.5099, 0.9605], ["O", 0.2199, 0.0303, 0.9154], ["Ti", 0.7104, 0.4662, 0.885], ["N", 0.54, 0.2118, 0.8322], ["O", 0.6625, 0.2306, 0.6784], ["N", 0.6733, 0.8482, 0.6403], ["N", 0.6588, 0.3352, 0.959], ["La", 0.3742, 0.7147, 0.8322], ["O", 0.5177, 0.0082, 0.6376], ["La", 0.8553, 0.0895, 0.9148], ["O", 0.6479, 0.0096, 0.8125], ["Ti", 0.1502, 0.1365, 0.6539], ["O", 0.1159, 0.3032, 0.7136], ["O", 0.631, 0.8122, 0.9612], ["O", 0.3915, 0.9278, 0.8457], ["Ti", 0.3842, 0.2447, 0.825], ["O", 0.773, 0.6797, 0.7465], ["La", 0.2671, 0.3656, 0.8776], ["O", 0.8986, 0.5186, 0.6862], ["La", 0.5152, 0.9513, 0.7408], ["O", 0.5294, 0.9292, 0.6873], ["La", 0.9913, 0.3415, 0.6734], ["N", 0.9996, 0.4884, 0.9603], ["O", 0.8318, 0.0939, 0.682], ["La", 0.7442, 0.3958, 0.8031], ["N", 0.1593, 0.3126, 0.6462], ["Ti", 0.5063, 0.783, 0.6615], ["O", 0.3526, 0.6855, 0.64], ["O", 0.6188, 0.4891, 0.6996], ["La", 0.9854, 0.4261, 0.8631], ["La", 0.0024, 0.8183, 0.7226], ["O", 0.1662, 0.8229, 0.6373], ["O", 0.3406, 0.3301, 0.92], ["Ti", 0.8068, 0.0023, 0.7186], ["Ti", 0.3194, 0.8258, 0.9452], ["O", 0.1695, 0.4761, 0.7743], ["O", 0.3525, 0.1968, 0.9625], ["N", 0.7673, 0.6444, 0.8132], ["N", 0.4433, 0.4346, 0.8314], ["Ti", 0.2013, 0.8801, 0.7793], ["N", 0.6566, 0.592, 0.8741], ["O", 0.8113, 0.483, 0.852], ["N", 0.3032, 0.2166, 0.7906], ["O", 0.2135, 0.508, 0.8505], ["N", 0.1005, 0.7279, 0.7559], ["Ti", 0.6012, 0.6112, 0.8327], ["Ti", 0.9297, 0.6923, 0.8327], ["Ti", 0.8244, 0.1125, 0.8325], ["O", 0.8125, 0.2087, 0.6358], ["O", 0.8939, 0.2802, 0.8142], ["O", 0.9295, 0.0249, 0.8214], ["Ti", 0.8419, 0.4977, 0.9473], ["La", 0.3768, 0.4274, 0.688], ["N", 0.8623, 0.6883, 0.6429], ["O", 0.4826, 0.6591, 0.9075], ["N", 0.9563, 0.0373, 0.7426]]}, "definitions": "The barrier for holes is the channel's valence edge less the insulator's, and that for electrons is the insulator's conduction edge less the channel's. By our own rule, the glass's valence edge passes over one filled level for every 20 anions, which in oxides usually puts it 0.2 to 0.7 eV under the highest, and with nitrogen can put it further. Its conduction edge passes over up to as many empty levels that are spread over fewer than ten atoms.", "run_times": ["r²SCAN and HSE06 on the channel's crystal (4 atoms): 11 s on 16 vCPUs (Intel Xeon).", "melt, quench and vibrations of the glass with PET-MAD, 6 runs (103 atoms): 1,806 to 2,824 s each on 4 vCPUs (AMD EPYC).", "r²SCAN relaxation of the glass in the DFT code, 6 runs (103 atoms): 212 to 596 s each on 16 vCPUs (AMD EPYC, Intel Xeon).", "levels of the glass in the DFT code, once with HSE06 and twice with dielectric-dependent PBE0, 6 runs (103 atoms): 296 to 743 s each on 16 vCPUs (AMD EPYC, Intel Xeon).", "melt and quench of the insulator on the channel with PET-MAD, 10 runs (286 atoms): 671 to 1,709 s each on 16 vCPUs (AMD EPYC, Intel Xeon).", "r²SCAN relaxation of the stack in the DFT code, 10 runs (376 atoms): 395 to 1,137 s each on 16 vCPUs (AMD EPYC, Intel Xeon)."]}